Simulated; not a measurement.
{"formula": "In2AlAs3", "space_group": "I-4m2", "property": "point defect", "of": {"defect": "As vacancy", "site": ["As", "2c", 0, 0.5, 0.25]}, "method": {"name": "r²SCAN+rVV10 supercell at one k-point, searched from several starting structures in PBEsol, corrected for its size, and set against HSE06's band edges", "program": "VASP 6.6.1, with our DFT code for the band edges and the permittivity, and pydefect 0.10.1 for the correction", "known_error": "Seven anion vacancies' levels were 0.6 eV from measured ones on average; formation energies were 0.5 eV off for Schottky and Frenkel pairs, nearly all in halides, and a like calculation of neutral oxygen vacancies was 0.8 eV off."}, "notes": ["Charges from +3 to −3 were calculated, in a supercell of 54 atoms whose images lie 12.6 Å apart. There, at one mean-value k-point, away from Γ, VASP relaxed 19 defect structures with PBEsol, and then, with r²SCAN+rVV10, the best at each charge that the defect held. A relaxation stops, often at its first step in the second functional, once it is predicted to gain under 4 meV more in the first or 8 meV in the second, and that gain is counted. One that runs out of steps may have up to 50 meV left. The size correction (after Kumagai and Oba) uses a static permittivity of 12.9 to 13.2 by axis. Of two sites it is on the one that is lowest at a charge of +3, by 0.42 eV in PBEsol. Its other charges were started only there, and on another site its levels may differ."], "caution": "Some of these results are doubtful; see the notes after them.", "values": {"host_band_gap_eV": 1.12, "stable_charges": [1, -1], "further_charges_may_be_stable": true, "transition_levels": [{"charges": "+1/-1", "above_valence_band_eV": 0.57, "below_conduction_band_eV": 0.55}], "formation_energy_with_fermi_level_at_valence_band_top_eV": {"+1": 1.37, "-1": 2.51, "-2": 4.03, "-3": 5.57}, "formation_energy_with_fermi_level_in_mid_gap_eV": 1.93, "growth_for_these_energies": {"favours_the_defect": "most", "chemical_potentials_from_elements_at_0_K_eV": {"As": -0.72}, "in_equilibrium_with": ["the phases into which the crystal would decompose, in its place", "elemental In", "solid InAs from the Materials Project"]}, "opposite_growth": {"chemical_potentials_from_elements_at_0_K_eV": {"As": 0.0}, "in_equilibrium_with": ["the phases into which the crystal would decompose, in its place", "elemental As"], "adds_to_formation_energy_eV": 0.72}}, "structure": {"cell": {"a": 4.196, "c": 17.837}, "sites": [["In", "4e", 0, 0, 0.3374], ["Al", "2a", 0, 0, 0], ["As", "2c", 0, 0.5, 0.25], ["As", "4f", 0, 0.5, 0.5742]], "relaxed_in": "r²SCAN+rVV10", "starting_structure": "a calculated one, made by putting other elements into a structure from the Materials Project or the Crystallography Open Database and relaxing it with the learned potential PET-OMat"}, "ground_state": {"method": "r²SCAN+rVV10", "program": "our DFT code", "energy_above_hull_meV_per_atom": 13, "magnetic_order": "none"}, "notes_on_the_results": {"notes": ["Aligned by the mean electrostatic potential, HSE06's valence-band top lies 0.17 eV below r²SCAN+rVV10's, and its conduction-band bottom 0.12 eV above r²SCAN+rVV10's, whose gap is 0.83 eV with the supercell's settings. Unless it is said below, a deep level stays put while those edges move, so its depth changes by that edge's shift.", "The level (+1/−1) takes more than one electron at once, but there the charge 0 lies 0.01 eV higher with its hole self-trapped (and its self-interaction taken out), so near that a negative U isn't shown.", "At a charge of +1, its 4 nearest In (at first 2.61 Å away) move by up to 0.5 Å outwards and 0.4 Å inwards. At a charge of −1, its 4 nearest In (at first 2.61 Å away) move about 0.35 Å inwards.", "These energies put the crystal 13 meV per atom above its competing phases of other formulas, which is within the functional's error, so it is taken as level with them, which narrows the chemical potentials' range or fixes them.", "The following capture's numbers are only for information, and aren't settled, since one of its two states is never stable. At a charge of 0 the defect can capture an electron from the conduction-band bottom, which frees 0.56 eV. The atoms then move, by 4.0 amu^½ Å in mass-weighted distance, and give 0.31 eV to phonons, so the emission peaks at 0.25 eV. Of that relaxation, 0.04 eV is the correction for the cell's size, mostly for the ions' polarisation beyond it. The motion and its forces are only those within the cell. By the forces that set off that motion, the phonons' mean energy is 17 meV, and so the Huang–Rhys factor is 18. That makes the band 0.17 eV wide at half its height in the cold, and 0.31 eV at 300 K. The two states' parabolas cross 0.05 eV up, which is the classical barrier to capture without light. Any error in HSE06's gap passes into these energies. This capture is at the level (0/−1), 0.56 eV above the valence-band top and 0.56 eV below the conduction-band bottom. That isn't among the levels above, since the state at a charge of 0 misses being stable by 0.01 eV where it comes nearest. In that state the hole traps itself. 18% of its orbital is on one In, with 31% in all on three more In and 13% in all on two As, up to 5.2 Å away. The first In's 3 bonds to As, of 2.66 to 2.85 Å, shorten by between 0.01 and 0.09 Å.", "With the Fermi level at the valence-band top, the formation energy is 1.95 eV at a charge of 0. By these runs that charge is never stable.", "The remaining notes are on the crystal's structure and ground state.", "At its size, the gap in r²SCAN+rVV10 is typically 20 to 40% too narrow, by our tests, and can be under half the real one."]}, "run_times": {"this_property": ["Our DFT code, r²SCAN single point, 2 runs (6 atoms): 9 s (243 k-points) and 10 s (64 k-points) on 4 vCPUs (AMD EPYC).", "Our DFT code, r²SCAN single point with band energies, 2 runs (6 atoms, 144 k-points): 7 s (bands at 3 k-points) and 16 s (bands at 87 k-points) on 4 vCPUs (AMD EPYC).", "Our DFT code, HSE06 single point (6 atoms, 147 k-points): 22 s on 16 vCPUs (AMD EPYC 9R45).", "Our DFT code, r²SCAN single point with band energies (6 atoms, 147 k-points, bands at 4 k-points): 6 s on 4 vCPUs (AMD EPYC 9R45).", "Our DFT code, r²SCAN DFPT Γ-point phonons, permittivity and Born charges with their ground state (6 atoms, 144 k-points, 576-point k-mesh for the density and further k-points of its own for the field's response): 3.1 min on 4 vCPUs (Intel Xeon 6975P-C).", "pydefect, finite-size charge corrections, 23 runs: 2 to 5 s each on 4 vCPUs (AMD EPYC), summing to 60 s.", "Its runs, timed or not, include those on the perfect crystal, and any on an element, but not those behind its hull of competing phases."]}}